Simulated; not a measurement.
{"formula": "BaTiO3", "space_group": "R3m", "property": "Seebeck coefficient against doping and temperature", "of": {"carriers": "electrons"}, "method": {"name": "Boltzmann equation at a constant relaxation time, on HSE06's bands with spin–orbit coupling, as our own script fitted them to its levels and r²SCAN's", "program": "The DFT code and BoltzTraP2 26.3.1", "known_error": "In our only tests with gaps over 1 eV in r²SCAN, on three oxides and TiCoSb, whose gaps reach 2.2 eV, it fell short of all 14 measured coefficients, typically by a third."}, "notes": ["BoltzTraP2 interpolated the bands from 295 k-points that symmetry leaves distinct, and misses further points near the edges by about 2 meV.", "Each mass is that of one parabolic band with as many electrons and the same conductivity or Seebeck coefficient.", "The values without an axis are for grains of all orientations side by side.", "While one sign of carrier conducts, the coefficient depends on how the relaxation time changes with energy, and not on its length. The second set of values has scattering in proportion to the density of states, which in doped crystals missed measurements by more, nearly always falling short, and sometimes had the wrong sign.", "Doping only moves the Fermi level in the static crystal's bands, which is crude at 10²¹ per cm³. Phonon drag and polarons are left out, and whether the crystal can be so doped or so heated isn't calculated.", "The remaining notes are on the crystal's structure and ground state.", "The gap in r²SCAN is typically 20 to 30% too narrow, by our tests."], "caution": "Some of these results are doubtful; see the notes after them.", "values": {"net_doping_per_cm3": [1e+18, 1e+19, 1e+20, 1e+21], "seebeck_coefficient_microvolt_per_K": {"300 K": [-643, -446, -254, -103], "600 K": [-750, -552, -356, -177], "900 K": [-807, -609, -412, -221]}, "seebeck_coefficient_with_scattering_by_density_of_states_microvolt_per_K": {"300 K": [-580, -383, -197, -54], "600 K": [-682, -484, -290, -124], "900 K": [-749, -551, -355, -178]}, "seebeck_coefficient_by_axis_microvolt_per_K": {"a": {"300 K": [-654, -457, -263, -104], "600 K": [-755, -557, -360, -178], "900 K": [-810, -611, -414, -223]}, "c": {"300 K": [-628, -430, -242, -100], "600 K": [-743, -545, -350, -175], "900 K": [-803, -605, -408, -219]}}, "conductivity_over_relaxation_time_1e18_per_ohm_m_s": {"300 K": [0.017, 0.17, 1.8, 18], "600 K": [0.018, 0.18, 1.8, 18], "900 K": [0.018, 0.18, 1.8, 18]}, "conductivity_over_relaxation_time_by_axis_1e18_per_ohm_m_s": {"a": {"300 K": [0.015, 0.15, 1.6, 17], "600 K": [0.017, 0.17, 1.7, 17], "900 K": [0.017, 0.17, 1.7, 17]}, "c": {"300 K": [0.022, 0.22, 2.2, 20], "600 K": [0.021, 0.21, 2.1, 21], "900 K": [0.021, 0.21, 2.1, 20]}}, "fermi_level_above_the_conduction_band_bottom_eV": {"300 K": [-0.12, -0.06, 0.0, 0.11], "600 K": [-0.31, -0.19, -0.07, 0.09], "900 K": [-0.52, -0.34, -0.16, 0.05]}, "conductivity_mass_in_electron_masses": {"300 K": [1.6, 1.6, 1.6, 1.5], "600 K": [1.6, 1.6, 1.6, 1.5], "900 K": [1.5, 1.5, 1.5, 1.5]}, "seebeck_mass_in_electron_masses": {"300 K": [3.2, 3.2, 3.3, 3.7], "600 K": [3.7, 3.7, 3.7, 3.9], "900 K": [3.8, 3.8, 3.8, 3.8]}, "highest_power_factor_over_relaxation_time_1e10_W_per_m_K2_s": {"300 K": 19, "600 K": 57, "900 K": 90}, "doping_at_that_power_factor_per_cm3": {"300 K": 1e+21, "600 K": 1e+21, "900 K": 1e+21}, "seebeck_coefficient_at_that_power_factor_microvolt_per_K": {"300 K": -103, "600 K": -177, "900 K": -221}, "gap_of_these_bands_eV": 3.94}, "structure": {"cell": {"a": 5.68, "c": 6.994}, "sites": [["Ba", "3a", 0, 0, 0], ["Ti", "3a", 0, 0, 0.4866], ["O", "9b", 0.1635, 0.8365, 0.3496]], "relaxed_in": "r²SCAN", "starting_structure": "a measured one from the Crystallography Open Database"}, "ground_state": {"method": "r²SCAN", "program": "dft", "energy_above_hull_meV_per_atom": 0, "magnetic_order": "none"}, "notes_on_the_results": {"notes": ["The bands are r²SCAN's, corrected by a fit to HSE06's own levels at 64 k-points. Near the edges the fit misses a point that is left out of it by about 1 meV, on average.", "The bands have a gap of 3.94 eV, against a gap of 2.86 eV in r²SCAN with spin–orbit coupling.", "Within 0.3 eV of their bottom, the conduction bands have minima at Γ (one valley, shared by 2 bands) and at Γ (one valley, 0.18 eV higher).", "The highest power factor is sought among the dopings of 10¹⁷ to 10²¹ per cm³ that give the coefficient the carriers' own sign, and leave the Fermi level within 0.5 eV of the gap. At 300, 600 and 900 K it is still rising at one of those limits."]}, "run_times": {"this_property": ["r²SCAN+SOC single point with band energies, 2 runs (5 atoms, 128 k-points): 24 s (bands at 16 k-points) and 38 s (bands at 85 k-points) on 4 vCPUs (AMD EPYC).", "r²SCAN+SOC single point with band energies (5 atoms, 128 k-points, bands at 271 k-points): 27 s on 16 vCPUs (Intel Xeon).", "Gaussian-process model of a hybrid's correction to the bands, 3 runs: 1 to 2 s each on 4 vCPUs (AMD EPYC), summing to 5 s.", "HSE06+SOC single point with band energies, 2 runs (5 atoms, 108 k-points, light settings): 3.1 min (bands at 20 k-points) and 4.3 min (bands at 28 k-points) on 16 vCPUs (AMD EPYC).", "BoltzTraP2, band interpolation and Boltzmann transport (5 atoms, 14 bands, 295 irreducible k-points): 11 s on 4 vCPUs (AMD EPYC).", "BoltzTraP2, band interpolation and search for valleys (5 atoms, 14 bands, 295 irreducible k-points): 4 s on 4 vCPUs (AMD EPYC).", "Together these used 2.2 vCPU-hours."]}}